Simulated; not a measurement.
{"formula": "CrFeRh2", "space_group": "I-4m2", "property": "relaxed structure and formation energy", "method": {"name": "r²SCAN", "program": "dft", "known_error": "On magnetic metals in our tests, it missed measured formation enthalpies by 0.08 eV per atom and volumes by 2% on average. Its competing phases and elements may have used any of our builds. Put on one zero, their energies agreed within 0.13 meV per atom in nine of ten, but about one magnetic run in fifty ended in another state."}, "notes": ["A learned potential took the relaxation's first steps, and DFT finished it. No distortion of lower symmetry was looked for, except any that an order of spins or orbitals brings, so the crystal may be unstable against one.", "The hull is built from a list of measured and predicted phases of these elements, in the same method. Most of those were relaxed by a learned potential and then loosely by DFT, which in a few left the potential's cell as it was.", "In our tests the cohesive energies of 22 transition metals missed by 0.4 eV per atom on average, and a compound carries its elements' errors in proportion.", "The states at the Fermi level are averaged over about 0.1 eV.", "A label such as Rh1 counts that element's sites, in the structure's order.", "The formation energy is relative to antiferromagnetic bcc Cr, ferromagnetic bcc Fe and fcc Rh.", "r²SCAN puts the magnetic metals Cr, Fe and Co too low in energy beside many of their compounds, so one that has been made can seem unstable, most of all where that element is among its competing phases. In our tests, the formation energies of CoSb, Co₂P, Zr₂Co, HfCo₂, FeGe, FeSi and Cr₃Si lay about 0.1 to 0.2 eV per atom above measured ones, but those of Pt's alloys with Cr or Fe (CrPt₃, FePt, FePt₃ and Fe₃Pt) lay about as far below.", "r²SCAN can give a metal moments that are too large, or that the real one lacks, and can choose the wrong order."], "structure": {"cell": {"a": 3.742, "c": 7.697}, "sites": [["Cr", "2a", 0, 0, 0], ["Fe", "2c", 0, 0.5, 0.25], ["Rh", "2b", 0, 0, 0.5], ["Rh", "2d", 0, 0.5, 0.75]], "relaxed_in": "r²SCAN", "before_relaxation": {"source": "a calculated one from the Alexandria database", "space_group": "I-4m2", "cell": {"a": 3.735, "c": 7.632}, "sites": [["Cr", "2a", 0, 0, 0], ["Fe", "2c", 0, 0.5, 0.25], ["Rh", "2b", 0, 0, 0.5], ["Rh", "2d", 0, 0.5, 0.75]]}}, "values": {"formation_energy_eV_per_atom": -0.117, "energy_above_hull_meV_per_atom": 75, "cohesive_energy_eV_per_atom": 4.88, "band_gap_eV": 0.0, "states_at_fermi_level_per_eV_per_atom": 0.87, "unenhanced_sommerfeld_coefficient_mJ_per_K2_per_mol_of_atoms": 2.05, "density_g_per_cm3": 9.67, "volume_Å3_per_atom": 13.47, "magnetic_order": "ferrimagnetic", "kind_of_order_is_decided_in_this_method": true, "net_moment_μB_per_formula_unit": 0.95, "dimensions_of_bonding": 3, "is_polar": false, "nearest_neighbours_Å": {"Cr–Rh": 2.65, "Fe–Rh": 2.65}, "neighbours": {"Cr": "8 Rh (4 at 2.65 and 4 at 2.68 Å) and 4 Fe at 2.68 Å [cuboctahedron]", "Fe": "8 Rh (4 at 2.65 and 4 at 2.68 Å) and 4 Cr at 2.68 Å [cuboctahedron]", "Rh1": "4 Cr at 2.65 Å, 4 Fe at 2.68 Å and 4 Rh at 2.68 Å [cuboctahedron]", "Rh2": "4 Fe at 2.65 Å, 4 Cr at 2.68 Å and 4 Rh at 2.68 Å [cuboctahedron]"}, "shortest_distances_of_other_pairs_Å": {"Cr–Cr": 3.74, "Fe–Fe": 3.74}, "lowest_mixture_of_other_formulas": [{"formula": "CrRh", "space_group": "P4/mmm", "share_of_atoms": 0.5, "formation_energy_eV_per_atom": -0.15, "structure_is_by_analogy": true}, {"formula": "FeRh", "space_group": "Pm-3m", "share_of_atoms": 0.5, "formation_energy_eV_per_atom": -0.235, "structure_is_from": "the Materials Project"}], "energy_above_that_mixture_meV_per_atom": 75}, "notes_on_the_results": {"notes": ["Another structure of this formula, one from OQMD in space group I4/mmm, lies 60 meV per atom below the crystal. That structure has a formation energy of −0.177 eV per atom and 13.2 Å³ per atom, and is listed with 4 atoms in its primitive cell. On its own mesh of k-points, that structure's gap is zero in r²SCAN."]}, "run_times": {"relaxation_and_ground_state": ["The learned potential PET-OMat, first guess at the structure, which DFT may not use (4 atoms): 7 s on 4 vCPUs (AMD EPYC).", "r²SCAN single point, 8 runs: from 9 s (4 atoms, 600 k-points, light settings) to 44 s (8 atoms, 300 k-points, spin-polarised, light settings) on 4 vCPUs (Intel Xeon), summing to 3.2 min.", "r²SCAN single point, 3 runs (16 atoms, 150 k-points, spin-polarised, light settings): 14 to 21 s each on 16 vCPUs (Intel Xeon), summing to 54 s.", "r²SCAN relaxation, 2 runs (4 atoms, 800 k-points, spin-polarised): 27 s (5 steps) and 28 s (6 steps) on 4 vCPUs (Intel Xeon).", "r²SCAN relaxation, 3 runs (spin-polarised): from 20 s (8 atoms, 384 k-points, 7 steps) to 27 s (4 atoms, 3,888 k-points, 5 steps) on 16 vCPUs (Intel Xeon), summing to 68 s.", "r²SCAN single point with band energies (4 atoms, 3,888 k-points, bands at 336 k-points, spin-polarised): 11 s on 16 vCPUs (AMD EPYC).", "Together these used 53 vCPU-minutes."]}}